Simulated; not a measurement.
{"formula": "KFe2PdI8", "space_group": "P-1", "property": "orbital make-up of the electronic states", "method": {"name": "r²SCAN+U+rVV10 (U = 2.5 eV on Fe), with Löwdin's projections of the states", "program": "our DFT code", "known_error": "In our tests on eleven compounds of Cr to Ni, VASP's U, which acts on other orbitals than our DFT code's, gave the d states 1 to 9 points more of the valence edge, in one made the lowest empty state another band's, and moved the d states' centre up by up to 0.4 eV and the anion's p down by up to 0.6 in the five where those were compared, while another choice of orbitals often changes a share by 10 to 60% of itself."}, "notes": ["Our DFT code projects the states on free atoms' orbitals, made orthogonal by Löwdin's method, and our own script averages over energy, so counts and shares are approximate.", "A shell's centre is the mean energy of the middle 80% of its filled states, over all its element's atoms, and its marks are the means around their 10% and 90% points. Its count includes its share of the bonds, so a formally empty shell has one too.", "Energies are from the valence-band top, and states are counted down to −12 eV, or −17 for K 3p and I 5p. A shell may have gaps between its marks, so its centre is a mean and needn't be a level. Weight in a distant band can pull a mark far out, and the centre too.", "The U lowers the filled states of the shell that it acts on and raises the empty ones, so these figures depend on its size.", "The shares of the highest filled and the lowest empty state are means over any states that are degenerate with them. Those within 0.3 eV can differ, since a flatter band nearby can outweigh that state.", "The rest of the states lies in shells that aren't named, such as most elements' outer s, or in no orbital, as between the atoms. Most metals' empty p shells aren't projected on, so their neighbours' counts and shares take in part of that weight.", "These states are calculated without spin–orbit coupling, which would split I 5p.", "The remaining notes are on the crystal's structure and ground state.", "r²SCAN+U+rVV10 can choose the wrong magnetic order, or give one to a crystal that really has none.", "With a U, an order of the d orbitals can distort a crystal far more than it really does."], "caution": "The crystal's structure or ground state is in some doubt; see the notes after the results.", "structure": {"cell": {"a": 6.93, "b": 7.02, "c": 9.703, "alpha": 82.15, "beta": 86.26, "gamma": 70.82}, "sites": [["K", "1a", 0, 0, 0], ["Fe", "2i", 0.3806, 0.3712, 0.2847], ["Pd", "1b", 0, 0, 0.5], ["I", "2i", 0.2042, 0.7256, 0.7083], ["I", "2i", 0.2408, 0.2243, 0.5254], ["I", "2i", 0.2807, 0.7696, 0.2952], ["I", "2i", 0.3167, 0.2994, 0.0402]], "relaxed_in": "r²SCAN+U+rVV10 (U = 2.5 eV on Fe)", "starting_structure": "a calculated one from the Alexandria database"}, "values": {"filled_shells": {"K 3p": {"electrons_per_atom": 6.0, "centre_eV": -13.33, "lower_mark_eV": -13.4, "upper_mark_eV": -13.2}, "Fe 3d": {"electrons_per_atom": 6.3, "centre_eV": -4.32, "lower_mark_eV": -5.5, "upper_mark_eV": -1.1}, "Pd 4d": {"electrons_per_atom": 8.9, "centre_eV": -3.02, "lower_mark_eV": -4.3, "upper_mark_eV": -1.3}, "I 5p": {"electrons_per_atom": 5.4, "centre_eV": -1.96, "lower_mark_eV": -4.1, "upper_mark_eV": -0.5}}, "shares_within_0.3_eV_of_the_valence_band_top_percent": {"I 5p": 78, "Pd 4d": 12, "Fe 3d": 7, "the rest": 2}, "shares_within_0.3_eV_of_the_conduction_band_bottom_percent": {"I 5p": 64, "Pd 4d": 29, "Fe 3d": 3, "the rest": 4}, "shares_of_the_highest_filled_state_percent": {"I 5p": 74, "Pd 4d": 17, "Fe 3d": 6, "the rest": 2}, "shares_of_the_lowest_empty_state_percent": {"I 5p": 61, "Pd 4d": 31, "Fe 3d": 2, "the rest": 6}}, "ground_state": {"method": "r²SCAN+U+rVV10", "program": "our DFT code", "energy_above_hull_meV_per_atom": 85, "magnetic_order": "antiferromagnetic"}, "notes_on_the_results": {"notes": ["The highest energy at which K 3p holds most of the states is −13.27 eV, and the next band begins 0.10 eV above that.", "The remaining notes are on the crystal's structure and ground state.", "The crystal's relaxation began in space group C2/m with 12 atoms in the primitive cell, and didn't keep that symmetry.", "The electrons with a U may settle in several states, and this is the lowest that a search found in this cell.", "The crystal has moments on Pd, which has no U, and in our tests on such compounds the gap in r²SCAN+U+rVV10 was typically a third of HSE06's."]}, "run_times": {"this_property": ["Our DFT code, r²SCAN+U+rVV10 single point with density of states (24 atoms, 45 k-points, 270-point k-mesh for the density of states, spin-polarised): 16 min on 16 vCPUs (Intel Xeon)."]}}